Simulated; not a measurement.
{"formula": "Mg2Cu5Ga4", "space_group": "Fmmm", "property": "Bader charges", "method": {"name": "r²SCAN, with Bader's analysis of the density", "program": "our DFT code", "known_error": "In our tests on over 100 crystals, our DFT code's and VASP's mean charges of an element differed by 0.01 e in the median, and by about 0.3 e at most, in perchlorates, where our DFT code's match a calculation with all the electrons."}, "notes": ["Sites are numbered by element in the order of the structure's list, and are given only where an element's atoms differ by 0.05 e or more.", "A Bader charge is not an oxidation state: in a salt it's usually smaller, and in an alloy it also counts how the atoms share the space.", "Our own script averages the atoms' charges, and gives any maximum of the density on a bond between two like atoms of a non-metal or metalloid to those atoms.", "Electrons between the atoms, as in an electride, count as an atom's unless the density has a maximum there."], "structure": {"cell": {"a": 4.977, "b": 8.781, "c": 15.918}, "sites": [["Mg", "8i", 0, 0, 0.3212], ["Cu", "4a", 0, 0, 0], ["Cu", "8e", 0.25, 0.25, 0], ["Cu", "8f", 0.25, 0.25, 0.25], ["Ga", "16m", 0, 0.1575, 0.1273]], "relaxed_in": "r²SCAN", "starting_structure": "a calculated one from the Alexandria database"}, "values": {"mean_charges_e": {"Mg": 1.57, "Cu": -0.43, "Ga": -0.25}, "charges_of_unlike_sites_e": {"Cu1": -0.1, "Cu2": -0.16, "Cu3": -0.87}, "mean_basin_volumes_Å3": {"Mg": 7.0, "Cu": 16.8, "Ga": 19.0}}, "ground_state": {"method": "r²SCAN", "program": "our DFT code", "energy_above_hull_meV_per_atom": 103, "magnetic_order": "none"}, "run_times": {"this_property": ["Our DFT code, r²SCAN single point with Bader charges (11 atoms, 480 k-points): 66 s on 4 vCPUs (Intel Xeon)."]}}